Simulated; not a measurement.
{"property": "capture of carriers at a defect's level", "host": "monoclinic HfO₂", "formula": "HfO2", "space_group": "P2_1/c", "defect": "Ca on a site of Hf next to La on a site of Hf", "symbol": "Ca_Hf–La_Hf", "level": "(0/-1)", "method": "Every value is calculated by DFT, and not measured, in our plane-wave PAW DFT code. Each is under its method's name: the screened hybrid HSE06; DD-r²SCAN, which is r²SCAN with a share of 1/ε∞ = 0.22 of unscreened exact exchange; the middle-range hybrid HISS; or plain r²SCAN, whose gap is too narrow. The cell has 144 sites, on r²SCAN's lattice, with one mean-value k-point and smooth cutoffs centred on 510 eV (HSE06 and HISS) and 540 eV (DD-r²SCAN and r²SCAN). Each charge's start came from a search of many sites, shapes and spins in r²SCAN and HSE06, on an earlier build. HSE06 relaxed those starts. To find two states that a downhill path joins, one charge's structure is then given the other charge and relaxed. Each method relaxed both states at those spins, and followed each along the line through the minima, with closed shells kept unpolarised. Lower electronic states were searched for at both minima's structures, and not at the other points. The points take a looser SCF tolerance than the default, which moved a test's energy by under 0.2 meV. Where the carrier leaves its orbital on the defect, the difference of the two curves is extended as a straight line. Levels have Kumagai and Oba's correction (Phys. Rev. B 89, 195205), and count from that method's own band edges. The ions beyond the cell are added, as a second vibration that a point charge displaces, to the relaxation energies, Huang–Rhys factors, light, barriers and cross-sections. Cross-sections follow Alkauskas, Yan and Van de Walle (Phys. Rev. B 90, 075202), on each method's anharmonic curves. All take HSE06's electron–phonon coupling with the bands within 26 meV of the edge, uncorrected for the cell's charge, and a point charge's Sommerfeld factor at HSE06's harmonic mean mass. That analysis is by our own code. There is no spin–orbit coupling, dispersion term, vibrational entropy or narrowing of the gap by vibrations.", "lab_check": {"result": "This kind missed most of the marks that were set before it was compared with measurements. Only its levels passed. The figures are HSE06's, mostly for Si, Ge and GaN, and no gate oxide or silicon nitride was checked.", "levels": "Passed in HSE06 and DD-r²SCAN, and missed in the other two. 55 of 57 were found, and missed by 0.13 eV on average (10% of the gap), and by up to 0.67. DD-r²SCAN's missed by 0.13, HISS's by 0.18 and r²SCAN's by 0.28. Differences within a host missed by 0.14 eV, which is 90% of their mean size, though those over 0.2 eV had the right sign in 93% of pairs. The only three in oxides (Ga₂O₃ and ZnO) were all about 0.4 eV too shallow (34 to 71% of their depth). HSE06's gaps of GaN and AlN are 8% too narrow, and the other hybrids' 5 to 16% too wide. Oxides' gaps may be further off.", "relaxation_energies": "Missed. 20 were too large by 0.17 eV on average (53% of the measured mean), as an offset and not a factor, and the other hybrids' were larger still. In GaN about 0.07 eV of that comes from how the measured ones are defined. Changes within a host were good to 28%, and those over 0.1 eV had the right sign in 96% of pairs. Ten phonon energies were 37% too low, largely as they leave out the ions beyond the cell.", "light": "Missed. All 16 energies were too low, by 0.45 eV on average (17%; DD-r²SCAN's missed by 12% and HISS's by 11%) and by up to 1.3 in ZnO, though changes over 0.2 eV within a host all had the right sign. Ten widths in GaN were within 11% on average, but their order was unreliable.", "cross_sections": "Missed badly. 30 of 44 got a value. The 16 that release under three times their relaxation energy were off by a median factor of 10, and by up to 10⁵. The other 14 were off by a median factor of about 6,000, and by up to 10¹⁰ or more, nearly all too low, as were all 7 at attractive centres.", "barriers": "Missed. The cross-sections' own had a value for only 11, which missed by 0.02 eV on average, or as much as their size. Of the 16 classical barriers on the curves, 8 were under 0.1 eV, and the rest were 0.12 to 2.3 eV. So a high barrier or a small cross-section here doesn't show that the real capture is slow."}, "known_error": "A random sample, of 69 levels of 25 defects, was repeated in HSE06 in a cell about twice as large, at one k-point. In gaps over 2 eV the levels moved by 0.3% of the gap on average, the relaxation energies by 1.5% of their mean and the barriers by 5% of theirs. In narrower gaps those were 1.3%, 7% and 27%, the last mostly in a few cases. Cross-sections typically moved under twofold, but at worst by over 10⁵ (in Ge). By the later, fuller set of those repeats, about one in nine distances between the minima, and one in seven Huang–Rhys factors, moved by 10% or more. Searching 26 crossings in all coordinates changed their barriers by about 20% of their mean, and lowered 5 by over 0.1 eV. In a small cell, VASP's HSE06 repeated 172 sums of the two relaxation energies to 0.3% of their mean in the wider gaps, and to 0.5% in the narrower. In one more it ended in another electronic state, and was 55% higher. A barrier that rests on an extended curve is rough. Searching 61 defects again, with three times the random moves, found a lower state at 7 of their 183 stable charges (4%).", "definitions": "Q is the mass-weighted distance along the straight line from the higher charge's minimum (x = 0) to the lower's (x = 1). A charge's relaxation energy is its energy at the other's structure above its own minimum. Its phonon energy is from the cell's curvature along Q about that minimum, and its Huang–Rhys factor counts the phonons in its relaxation. A barrier on the curves is the least classical energy at which the two states meet, with the carrier at its band's edge. Tunnelling or a crossing off the line can make a real activation energy far lower, and a repulsive centre's field adds to it. Marcus's is (released − λ)²/4λ, for the mean relaxation energy λ, where the two are within twofold. A capture is inverted if it releases more than the final charge's relaxation energy. Light's energies are vertical ones, between the level and that band's edge. They're given where they lie in the gap and both charges keep the carrier on the defect, and don't show that it glows. A width is at half height, for a Gaussian. It takes one vibration along the line for all those in the cell, and so is narrower than they would give wherever soft and stiff ones both take part. A cross-section is for direct capture by many phonons alone, into one final structure, and is the coefficient over √(3kT/m), with the density-of-states mass. It leaves out capture through excited or hydrogen-like states, other vibrations, Auger capture and light, so a real one can be far larger. The carrier is taken to be in its band, though many oxides trap holes by themselves. A host's atom between the sites, with an empty site beside it, has sometimes just swung aside by about 1 Å, with its bonds whole. A small v is a vacancy.", "notes_with_values_in_HSE06_unless_they_name_another_method": ["In this host HSE06 traps a hole with no defect, about 0.11 eV from its band's edge. So a defect binds one only by as much as its level is deeper than that.", "Some of these results are doubtful; see the notes after them."], "band_gap_eV": {"HSE06": 5.72, "DD-r²SCAN": 6.58, "HISS": 6.58, "r²SCAN": 4.59}, "level_above_valence_band_eV": {"HSE06": 1.1, "DD-r²SCAN": 1.49, "HISS": 1.56, "r²SCAN": 0.41}, "distance_between_the_minima_u½Å": {"HSE06": 3.48, "DD-r²SCAN": 3.51, "HISS": 3.52, "r²SCAN": 3.29}, "longest_move_of_an_atom_Å": {"HSE06": 0.46, "DD-r²SCAN": 0.46, "HISS": 0.45, "r²SCAN": 0.47}, "part_of_each_relaxation_energy_from_ions_beyond_the_cell_eV": 0.28, "states": [{"charge": 0, "net_spin_μB": 1, "structure_in_HSE06": "One O lies between the sites, with 1 O at 1.30 Å, 1 Ca at 2.29 Å, 1 La at 2.65 Å and 1 Hf at 2.88 Å. One La lies on a 7-fold site of Hf, with 7 O at 2.21 to 2.65 Å. One Ca lies on a 7-fold site of Hf, with 7 O at 2.21 to 2.30 Å. A 3-fold site of O is empty, 1.28 Å from the O, 2.02 Å from the La and 2.21 Å from the Ca.", "relaxation_is_a_rough_one_from_an_extended_curve_in": "HSE06, DD-r²SCAN and r²SCAN", "relaxation_energy_eV": {"HSE06": 1.26, "DD-r²SCAN": 1.37, "HISS": 1.52, "r²SCAN": 0.79}, "phonon_energy_meV": {"HSE06": 27, "DD-r²SCAN": 28, "HISS": 29, "r²SCAN": 22}, "Huang_Rhys_factor": {"HSE06": 39.0, "DD-r²SCAN": 42.0, "HISS": 46.0, "r²SCAN": 26.0}}, {"charge": -1, "net_spin_μB": 0, "structure_in_HSE06": "One La lies on a 7-fold site of Hf, with 7 O at 2.22 to 2.48 Å. One Ca lies on a 7-fold site of Hf, with 7 O at 2.21 to 2.33 Å. Those two atoms are 3.91 Å apart. Of the host's other atoms, these have drawn together: O–O from 2.83 to 1.45 Å.", "relaxation_energy_eV": {"HSE06": 1.4, "DD-r²SCAN": 1.45, "HISS": 1.55, "r²SCAN": 1.05}, "phonon_energy_meV": {"HSE06": 32, "DD-r²SCAN": 32, "HISS": 34, "r²SCAN": 28}, "Huang_Rhys_factor": {"HSE06": 38.0, "DD-r²SCAN": 40.0, "HISS": 41.0, "r²SCAN": 31.0}}], "electron_capture": {"reaction": "Ca_Hf–La_Hf(0) + e⁻ → Ca_Hf–La_Hf(-1)", "centre": "neutral", "energy_released_eV": {"HSE06": 4.62, "DD-r²SCAN": 5.09, "HISS": 5.02, "r²SCAN": 4.17}, "barrier_rests_on_an_extended_curve_in": "HSE06, DD-r²SCAN, HISS and r²SCAN", "barrier_on_the_curves_eV": {"HSE06": "over 2.5", "DD-r²SCAN": "over 2.5", "HISS": "over 2.5", "r²SCAN": "over 2.5"}, "Marcus's_barrier_eV": {"HSE06": 2.04, "DD-r²SCAN": 2.4, "HISS": 1.98, "r²SCAN": "over 2.5"}, "emitted_light_eV": {"HSE06": 3.22, "DD-r²SCAN": 3.64, "HISS": 3.47, "r²SCAN": 3.12}, "its_width_at_0_K_eV": {"HSE06": 0.52, "DD-r²SCAN": 0.53, "HISS": 0.54, "r²SCAN": 0.47}, "absorbed_light_that_frees_the_carrier_eV": {"HISS": 6.54}, "doubts_on_the_cross_section": "In HSE06 the capture releases over three times its relaxation energy, where one vibration gives far too little, and other routes usually take over.", "direct_multiphonon_cross_section_at_300_K_cm²": {"HSE06": "under 1e-24", "DD-r²SCAN": "under 1e-24", "HISS": "under 1e-24", "r²SCAN": "under 1e-24"}, "in_HSE06": {"coupling_eV_per_u½Å": 0.011, "coupling_taken_at": "Ca_Hf–La_Hf(0)", "Sommerfeld_factor_at_300_K": 1.0}}, "hole_capture": {"reaction": "Ca_Hf–La_Hf(-1) + h⁺ → Ca_Hf–La_Hf(0)", "centre": "attractive", "energy_released_eV": {"HSE06": 1.1, "DD-r²SCAN": 1.49, "HISS": 1.56, "r²SCAN": 0.41}, "barrier_rests_on_an_extended_curve_in": "HSE06, DD-r²SCAN and r²SCAN", "barrier_on_the_curves_eV": {"HSE06": 0.01, "DD-r²SCAN": 0.0, "HISS": 0.0, "r²SCAN": 0.06}, "Marcus's_barrier_eV": {"HSE06": 0.01, "DD-r²SCAN": 0.0, "HISS": 0.0, "r²SCAN": 0.07}, "absorbed_light_that_frees_the_carrier_eV": {"HSE06": 2.5, "DD-r²SCAN": 2.94, "HISS": 3.11, "r²SCAN": 1.46}, "doubts_on_the_cross_section": "A value over 1.4e-14 cm² passes what s-wave scattering allows at 300 K, so it only shows that the capture is very fast.", "direct_multiphonon_cross_section_at_300_K_cm²": {"HSE06": 1.2e-12, "DD-r²SCAN": 1.3e-12, "HISS": 1.5e-12, "r²SCAN": 2.3e-13}, "its_range_among_the_hybrids_in_decades": 0.1, "in_HSE06": {"coupling_eV_per_u½Å": 0.047, "coupling_taken_at": "Ca_Hf–La_Hf(0)", "Sommerfeld_factor_at_300_K": 15.0, "coefficient_at_300_K_cm³_per_s": 7.7e-06, "cross_section_cm²": {"150 K": 2.6e-12, "450 K": 7e-13}, "its_activation_energy_near_300_K_eV": -0.03}}, "agreement_between_methods": {"the_level_lies": {"in the gap's lower half": "HSE06, DD-r²SCAN, HISS and r²SCAN"}, "the_lower_barrier_on_the_curves_is": {"the hole's": "HSE06, DD-r²SCAN, HISS and r²SCAN"}, "the_electron's_capture_is": {"inverted": "HSE06, DD-r²SCAN, HISS and r²SCAN"}, "the_hole's_capture_is": {"not inverted": "HSE06 and r²SCAN", "inverted": "DD-r²SCAN and HISS"}, "range_of_λ_among_the_hybrids_as_percent_of_its_mean": 14}, "atoms_in_HSE06": {"orbital_that_takes_the_carrier": "By Löwdin's projections at x = 0.5 and one k-point, which can make like atoms differ, it has 38% on O1 (mostly p), 35% on O2 (mostly p) and 8% on O10 (mostly p), and 2% on the half of the atoms that is furthest from the defect.", "bonds_and_near_distances_that_change_most_Å_from_0_to_-1": ["Hf1–O1 2.961 → 2.384", "Hf2–O1 2.875 → 3.211", "O1–La1 2.655 → 2.483", "O2–O1 1.301 → 1.447", "O2–Hf3 2.213 → 2.115", "Hf1–O12 2.195 → 2.286"], "columns": "atom | place at x = 0, in Å from the defect's middle | move to x = 1, in Å | moments at x = 0 and 1, in μB | Bader charges likewise", "nearest_atoms": ["O1 | -0.40 0.86 0.40 | -0.08 -0.10 -0.44 | 0.46 0.00 | -0.41 -0.76", "La1 | -1.25 -1.65 0.23 | 0.02 0.06 -0.02 | 0.00 0.00 | 2.17 2.17", "Ca1 | 1.81 0.89 -0.20 | -0.06 0.01 0.00 | 0.01 0.00 | 1.57 1.57", "O2 | 0.01 2.09 0.51 | -0.04 -0.02 -0.13 | 0.38 0.00 | -0.48 -0.76", "O3 | 0.72 -2.59 0.55 | -0.02 -0.04 0.02 | 0.00 0.00 | -1.36 -1.36", "O4 | 2.78 -0.68 -1.41 | -0.01 0.00 0.01 | 0.00 0.00 | -1.40 -1.40", "O5 | 2.35 -0.58 1.38 | -0.01 0.00 0.00 | 0.00 0.00 | -1.40 -1.40", "O6 | 3.28 2.19 -1.24 | 0.01 0.01 0.00 | 0.00 0.00 | -1.41 -1.41", "O7 | 0.74 1.66 -2.07 | 0.09 -0.01 -0.14 | 0.01 0.00 | -1.37 -1.35", "O8 | 2.66 2.12 1.54 | 0.01 -0.01 -0.01 | 0.00 0.00 | -1.41 -1.41", "O9 | -2.10 -3.19 -1.26 | 0.01 0.00 0.00 | 0.00 0.00 | -1.40 -1.40", "O10 | -0.49 -0.91 2.34 | -0.02 -0.02 0.02 | 0.07 0.00 | -1.32 -1.35", "Hf1 | -0.95 0.69 -2.51 | 0.03 0.03 0.12 | 0.01 0.00 | 2.72 2.73", "O11 | -2.50 -3.22 1.50 | 0.01 0.00 -0.01 | 0.00 0.00 | -1.39 -1.39", "Hf2 | -1.76 0.57 2.91 | 0.00 -0.01 -0.01 | 0.00 0.00 | 2.76 2.76", "Hf3 | -1.52 3.67 0.26 | 0.05 -0.05 -0.02 | 0.01 0.00 | 2.73 2.75", "O12 | -2.02 -0.47 -4.03 | 0.00 0.01 0.03 | 0.00 0.00 | -1.41 -1.41"]}, "curves_in_HSE06": {"columns": "x | Q in u½Å | the cell's energy in eV above its own minimum, of Ca_Hf–La_Hf(0) | of Ca_Hf–La_Hf(-1). Brackets mark a point that the curve leaves out, as one charge's electrons are changing their state there or before it, and a dash one that wasn't obtained.", "points": ["-1.62 | -5.65 | 2.616 | (5.842)", "-1.17 | -4.08 | 1.389 | 4.187", "-0.75 | -2.61 | 0.588 | 2.916", "-0.36 | -1.25 | 0.139 | 1.906", "0.00 | 0.00 | 0.000 | 1.114", "0.25 | 0.87 | 0.068 | 0.663", "0.50 | 1.74 | 0.266 | 0.314", "0.75 | 2.61 | 0.568 | 0.084", "1.00 | 3.48 | (0.873) | 0.000", "1.33 | 4.62 | (1.138) | 0.180", "1.59 | 5.52 | – | 0.649", "1.82 | 6.33 | – | 1.462", "2.03 | 7.06 | – | 2.674"]}, "host_crystal": {"primitive_cell_Å": ["5.1136 0.0000 -0.0068", "0.0000 5.1816 0.0000", "-0.8647 0.0000 5.2237"], "supercell_matrix": [[-1, 2, -1], [1, 2, 1], [2, -1, -1]], "nearest_image_Å": 12.4, "means_over_directions_in_r²SCAN": {"optical_permittivity": 4.55, "static_permittivity": 17.6, "mean_longitudinal_optical_phonon_meV": 83}, "masses_of_one_band_and_valley_in_HSE06": {"electron": {"density_of_states": 1.6, "harmonic_mean": 1.3}, "hole": {"density_of_states": 3.1, "harmonic_mean": 2.7}}}, "notes_on_the_results": {"notes_with_values_in_HSE06_unless_they_name_another_method": ["This Ca_Hf–La_Hf(-1) lies 0.29 eV above the lowest that was found at that charge, and so is metastable. The level between the two charges' lowest states is at 0.81 eV from the valence band's edge."]}, "run_times": ["HSE06 relaxation and search for lower electronic states in our DFT code, 4 runs (144 atoms): 30 to 53 s each on one H100.", "HSE06 in our DFT code: both charges' relaxations, the points of both curves, and the searches for lower electronic states (144 atoms): 263 s on one H100.", "HSE06 relaxation of the perfect supercell, and band edges in the primitive cell, in our DFT code (144 atoms): 19 s on one H200.", "HSE06 electron–phonon couplings with the band edges in our DFT code (144 atoms): 161 s on one H100.", "DD-r²SCAN in our DFT code: both charges' relaxations, the points of both curves, and the searches for lower electronic states (144 atoms): 290 s on one H100.", "DD-r²SCAN relaxation of the perfect supercell, and band edges in the primitive cell, in our DFT code (144 atoms): 17 s on one H200.", "HISS in our DFT code: both charges' relaxations, the points of both curves, and the searches for lower electronic states (144 atoms): 361 s on one H100.", "HISS relaxation of the perfect supercell, and band edges in the primitive cell, in our DFT code (144 atoms): 49 s on one H200.", "r²SCAN in our DFT code: both charges' relaxations, the points of both curves, and the searches for lower electronic states (144 atoms): 1,400 s on 32 vCPUs (AMD EPYC 9755).", "r²SCAN relaxation of the perfect supercell, and band edges in the primitive cell, in our DFT code (144 atoms): 20 s on 32 vCPUs (AMD EPYC)."]}